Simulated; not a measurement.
{"formula": "Ca2RuRhSi2", "space_group": "P-4m2", "property": "Bader charges", "method": {"name": "r²SCAN, with Bader's analysis of the density", "program": "our DFT code", "known_error": "In our tests on over 100 crystals, our DFT code's and VASP's mean charges of an element differed by 0.01 e in the median, and by about 0.3 e at most, in perchlorates, where our DFT code's match a calculation with all the electrons."}, "notes": ["A Bader charge is not an oxidation state: in a salt it's usually smaller, and in an alloy it also counts how the atoms share the space.", "Our own script averages the atoms' charges, and gives any maximum of the density on a bond between two like atoms of a non-metal or metalloid to those atoms.", "Electrons between the atoms, as in an electride, count as an atom's unless the density has a maximum there."], "values": {"mean_charges_e": {"Ca": 1.35, "Ru": -1.03, "Rh": -1.11, "Si": -0.28}, "mean_basin_volumes_Å3": {"Ca": 15.0, "Ru": 20.3, "Rh": 20.0, "Si": 24.1}}, "structure": {"cell": {"a": 4.185, "c": 6.767}, "sites": [["Ca", "2g", 0, 0.5, 0.3257], ["Ru", "1a", 0, 0, 0], ["Rh", "1b", 0.5, 0.5, 0], ["Si", "2g", 0, 0.5, 0.824]], "relaxed_in": "r²SCAN", "starting_structure": "a calculated one from the Open Quantum Materials Database"}, "ground_state": {"method": "r²SCAN", "program": "our DFT code", "energy_above_hull_meV_per_atom": 0, "magnetic_order": "none"}, "run_times": {"this_property": ["Our DFT code, r²SCAN single point with Bader charges (6 atoms, 720 k-points): 28 s on 4 vCPUs (AMD EPYC)."]}}